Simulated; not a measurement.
{"formula": "Ge4TeSe3", "space_group": "R3m", "property": "point defect", "of": {"defect": "Te vacancy"}, "method": {"name": "r²SCAN+rVV10 supercell at one k-point, searched from several starting structures in PBEsol, corrected for its size, and set against HSE06's band edges, with the energies of the states that are stable or nearly so from a larger supercell of 96 atoms", "program": "VASP 6.6.1, with our DFT code for the band edges and the permittivity, and pydefect 0.10.1 for the correction", "known_error": "Seven anion vacancies' levels were 0.6 eV from measured ones on average; formation energies were 0.5 eV off for Schottky and Frenkel pairs, nearly all in halides, and a like calculation of neutral oxygen vacancies was 0.8 eV off; those tests had no larger supercell."}, "notes": ["Charges from +2 to 0 were calculated, in a supercell of 48 atoms whose images lie 9.9 Å apart. There, at one mean-value k-point, away from Γ, VASP relaxed seven defect structures with PBEsol, and then, with r²SCAN+rVV10, the best at each charge that the defect held. A relaxation stops, often at its first step in the second functional, once it is predicted to gain under 4 meV more in the first or 8 meV in the second, and that gain is counted. One that runs out of steps may have up to 50 meV left. The size correction (after Kumagai and Oba) uses a static permittivity of 30 to 68 by axis, from our DFT code's perturbation theory with r²SCAN. That functional gives this crystal a direct gap of only 0.25 eV, so the permittivity is a rough one, from a coarse k-mesh that avoids the points of high symmetry.", "The remaining notes are on the crystal's structure and ground state.", "The ground state's two gaps alone don't show whether spin–orbit coupling has inverted the bands.", "With spin–orbit coupling a gap in r²SCAN+rVV10 is usually too narrow, unless the bands are inverted, so it needn't be nearer the real one than the gap without."], "caution": "Some of these results are doubtful; see the notes after them.", "values": {"host_band_gap_eV": 0.36, "stable_charges": [2, 1], "further_charges_may_be_stable": true, "transition_levels": [{"charges": "+2/+1", "above_valence_band_eV": null, "below_conduction_band_eV": null}], "formation_energy_with_fermi_level_at_valence_band_top_eV": {"+2": 1.34, "+1": null}, "formation_energy_with_fermi_level_in_mid_gap_eV": 1.7, "growth_for_these_energies": {"favours_the_defect": "most", "chemical_potentials_from_elements_at_0_K_eV": {"Te": -0.14}, "in_equilibrium_with": ["the phases into which the crystal would decompose, in its place", "elemental Ge", "solid GeSe from Alexandria"]}, "opposite_growth": {"chemical_potentials_from_elements_at_0_K_eV": {"Te": -0.07}, "in_equilibrium_with": ["the phases into which the crystal would decompose, in its place", "solid GeTe from Alexandria", "solid GeSe₂ from the Materials Project"], "adds_to_formation_energy_eV": 0.06}}, "structure": {"cell": {"a": 7.955, "c": 10.702}, "sites": [["Ge", "3a", 0, 0, 0], ["Ge", "9b", 0.1599, 0.8401, 0.3338], ["Te", "3a", 0, 0, 0.5296], ["Se", "9b", 0.1672, 0.8328, 0.8763]], "relaxed_in": "r²SCAN+rVV10", "starting_structure": "an ordered model of a disordered alloy, made by putting other elements into a structure from the Materials Project or the Crystallography Open Database and relaxing it with the learned potential PET-OMat"}, "ground_state": {"method": "r²SCAN+rVV10", "program": "our DFT code", "energy_above_hull_meV_per_atom": 65, "magnetic_order": "none"}, "notes_on_the_results": {"notes": ["Aligned by the mean electrostatic potential, HSE06's valence-band top lies 0.03 eV below r²SCAN+rVV10's, and its conduction-band bottom 0.11 eV above r²SCAN+rVV10's, whose gap is 0.22 eV with the supercell's settings. These values leave out spin–orbit coupling, which narrows the ground state's gap by 0.11 eV. Unless it is said below, a deep level stays put while those edges move, so its depth changes by that edge's shift.", "With r²SCAN+rVV10, VASP also relaxed the states that are stable or nearly so in a larger supercell, of 96 atoms whose images lie 14.1 Å apart, and corrected them likewise. That changed their energies by +0.31 eV at +2, +0.76 eV at +1 and +1.13 eV at 0. The results include those changes, while the structures and any other state's energy are the first cell's. Counting from the valence-band top, the first cell alone gave no level in the gap. A still larger cell might move the formation energy by up to as much again, either way.", "The level (+2/+1) isn't settled: at a charge of +1, not every starting structure settled in the search for a distortion that traps its electron. It isn't known whether the defect can turn negative.", "At a charge of +2, its 6 nearest Ge (at first 2.81 to 3.04 Å away) move by up to 0.2 Å outwards and 0.2 Å inwards.", "At a charge of 0 it or the atoms near it can rearrange, but the best such structure that was found misses being stable by 0.05 eV where it comes nearest: its 6 nearest Ge (at first 2.81 to 3.04 Å away) move by up to 0.1 Å outwards and 0.5 Å inwards.", "These energies put the crystal 65 meV per atom above its competing phases of other formulas, so it is taken as level with them, which narrows the chemical potentials' range or fixes them.", "These further numbers aren't settled. By r²SCAN+rVV10's own states, at +2, +1 and 0, the metastable (+1/0) lies 0.14 eV below the conduction-band bottom, and (+2/+1) lies 0.19 eV inside the conduction band. A carrier in a wide orbital is counted from its band edge there, and moves with it from r²SCAN to HSE06. The energy of so spread a hole depends on the cell. At its one k-point, the perfect crystal's highest filled level lies 0.29 eV below the valence-band top.", "Whether a charge more negative than +1 is stable isn't known, since that turns on an energy that this method can't give.", "These numbers aren't settled, and are only for information. With the Fermi level at the valence-band top, the formation energy came out at 1.70 eV or less at a charge of +1 and 2.06 eV or less at 0. A bound isn't a run's energy, but that of the next charge with a weakly bound carrier added.", "No growth is in equilibrium with so unstable a crystal. Its own atoms' chemical potentials are on average 0.07 eV higher than those that are used, and one element's may be several times that, which would shift the formation energies, but not the levels.", "At a charge of +1 and 0 the larger supercell changed the energy by far more than is usual, so the two cells may have relaxed to different structures, and the energies and levels there are less sure.", "The remaining notes are on the crystal's structure and ground state.", "In r²SCAN+rVV10, a gap as narrow as this crystal's is often half the real one, or less."]}, "run_times": {"this_property": ["Our DFT code, r²SCAN single point, 2 runs (8 atoms): 5 s (54 k-points) and 8 s (200 k-points) on 4 vCPUs (AMD EPYC).", "Our DFT code, r²SCAN single point with band energies, 5 runs (8 atoms): from 7 s (112 k-points, bands at 27 k-points) to 14 s (112 k-points, bands at 101 k-points) on 4 vCPUs (AMD EPYC), summing to 44 s.", "Our DFT code, HSE06 single point with band energies, 3 runs (8 atoms, 108 k-points, bands at 3 k-points): 64 to 75 s each on 16 vCPUs (AMD EPYC), summing to 3.5 min.", "Our DFT code, r²SCAN DFPT permittivity and Born charges with their ground state (8 atoms, 50 k-points): 2.8 min on 4 vCPUs (AMD EPYC).", "Our DFT code, r²SCAN DFPT Γ-point phonons with their ground state (8 atoms, 50 k-points): 23 s on 16 vCPUs (AMD EPYC).", "pydefect, finite-size charge corrections, 8 runs: 2 s each on 4 vCPUs (Intel Xeon), summing to 16 s.", "Its runs, timed or not, include those on the perfect crystal, and any on an element, but not those behind its hull of competing phases."]}}